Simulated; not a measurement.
{"formula": "LaPtAgAl2", "space_group": "P4/nmm", "property": "electron–phonon coupling and superconductivity", "method": {"name": "Harmonic phonons and their coupling to the electrons by linear response in PBEsol, with spin–orbit coupling, and then the isotropic Eliashberg equations, with an assumed μ* of 0.13, the conventional value (arXiv:cond-mat/9604124), which we take at the phonons' root mean square energy", "program": "dft", "known_error": "In our tests on 11 heavy superconductors it gave 0.4 to 3.4 times the measured transition temperatures, and typically 0.8 times."}, "notes": ["The mesh of phonons stands for a supercell 12 Å wide. The electrons' smearing of 0.4 eV, with which the phonons were calculated, can hide a weak charge-density wave. For the sums over the Fermi surface, the phonons and their coupling were interpolated onto a much denser mesh.", "Spin fluctuations are left out, and if they are strong here they would lower the transition, or remove it.", "Our own script gets the gap at 0 K, which is Δ and not 2Δ, from the isotropic transition by Mitrović's fit, the coherence length from that gap, and the penetration depth from λ and the plasma energy, as means over directions for a crystal without defects.", "It's in PBEsol since we don't run r²SCAN's linear response with spin–orbit coupling."], "caution": "Some of these results are doubtful; see the notes after them.", "values": {"electron_phonon_coupling_lambda": 0.51, "lambda_by_the_element_that_moves": {"La": 0.13, "Pt": 0.16, "Ag": 0.11, "Al": 0.11}, "three_lowest_branches_share_of_lambda_percent": 31, "most_strongly_coupled_share_of_the_zone_that_gives_half_of_lambda_percent": 46, "superconducting_temperature_K": 0.86, "superconducting_temperature_at_other_mu_star_K": {"0.10": 1.4, "0.16": 0.46}, "superconducting_temperature_anisotropic_K": 0.86, "superconducting_temperature_by_mcmillans_formula_K": 1.0, "superconducting_temperature_by_allen_and_dynes_formula_K": 1.0, "superconducting_gap_meV": 0.13, "london_penetration_depth_nm": 61, "coherence_length_nm": 470, "sommerfeld_coefficient_with_phonon_enhancement_mJ_per_K2_per_mol_of_formula_units": 11, "states_of_both_spins_at_fermi_level_per_eV_per_atom": 0.61, "plasma_energy_eV": 4.0, "root_mean_square_fermi_speed_1e6_m_per_s": 0.45, "coupling_weighted_logarithmic_mean_phonon_energy_meV": 11, "coupling_weighted_root_mean_square_phonon_energy_meV": 16, "lambda_times_mean_square_phonon_energy_meV2": 130, "phonon_energy_below_which_half_of_lambda_lies_meV": 10, "highest_phonon_energy_meV": 39}, "structure": {"origin_choice": 2, "cell": {"a": 4.391, "c": 10.593}, "sites": [["La", "2c", 0.25, 0.25, 0.2602], ["Pt", "2c", 0.25, 0.25, 0.6248], ["Ag", "2a", 0.75, 0.25, 0], ["Al", "2b", 0.75, 0.25, 0.5], ["Al", "2c", 0.25, 0.25, 0.8585]], "relaxed_in": "r²SCAN", "starting_structure": "a guess, made by putting other elements into another crystal's structure, and relaxing or resizing it with learned potentials"}, "ground_state": {"method": "r²SCAN", "program": "dft", "energy_above_hull_meV_per_atom": 3, "magnetic_order": "none"}, "notes_on_the_results": {"notes": ["The values aren't for the structure given, but for the one to which it relaxes again in PBEsol without spin–orbit coupling, where its volume is 2.4% smaller.", "The anisotropic transition temperature is from equations that let the gap vary over the Fermi surface, and follow the density of states away from the Fermi level. At a quarter of that temperature, the middle 90% of the states at the Fermi level have gaps of 0.108 to 0.142 meV, a spread of 26% of their mean. With a transition under 1 K, that spread is unsure, and isn't among the values.", "With an eighth of the points on the mesh for the Fermi surface, λ comes out within 1%, and the transition within 0.1 K. The full mesh's density of states is within 3% of the converged one. The phonons' own mesh wasn't refined. At q = (0, 0, 0.5), q = (0.5, 0, 0.5) and q = (0.5, 0.5, 0.5) in the reciprocal axes of the cell that is given, where a distortion would double the primitive cell, the phonons are merely interpolated, so an instability there could be missed."]}, "run_times": {"this_property": ["PBEsol single point, 2 runs (10 atoms): 4 s (64 k-points) and 16 s (432 k-points) on 4 vCPUs (Intel Xeon).", "PBEsol relaxation (10 atoms, 196 k-points, 5 steps): 10 s on 4 vCPUs (Intel Xeon).", "PBEsol+SOC DFPT electron–phonon coupling with its ground state, Boltzmann resistivity and Eliashberg equations (10 atoms, 216 k-points, 8-point q-mesh, 4,096-point fine k- and q-mesh): 2.2 h on 60 vCPUs (Intel Xeon).", "Together these used 135 vCPU-hours."]}}